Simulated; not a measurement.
{"formula": "Y4Ni3Bi8", "space_group": "P-4m2", "property": "plasma frequency and Fermi velocity", "method": {"name": "r²SCAN+rVV10", "program": "The DFT code and BoltzTraP2 26.3.1", "known_error": "In our tests on 28 metals, its plasma frequencies missed the measured ones by 13% in the median and were mostly too high, most of all in the magnets Fe and FeSn, at 1.7 and 2.6 times the measured."}, "notes": ["BoltzTraP2 interpolated the bands from 2673 irreducible k-points. The sums over the Fermi surface are at 300 K, without spin–orbit coupling. The plasma frequency is Drude's, unscreened. All electrons are taken to have one mean free path λ, which isn't calculated. Correlations that make electrons heavier are left out."], "structure": {"cell": {"a": 4.475, "c": 18.778}, "sites": [["Y", "2g", 0, 0.5, 0.1143], ["Y", "2g", 0, 0.5, 0.6128], ["Ni", "1a", 0, 0, 0], ["Ni", "1b", 0.5, 0.5, 0], ["Ni", "1c", 0.5, 0.5, 0.5], ["Bi", "2e", 0, 0, 0.2502], ["Bi", "2f", 0.5, 0.5, 0.2513], ["Bi", "2g", 0, 0.5, 0.432], ["Bi", "2g", 0, 0.5, 0.9271]], "relaxed_in": "r²SCAN+rVV10", "starting_structure": "a calculated one, made by putting other elements into a structure from the Materials Project or the Crystallography Open Database and relaxing it with the learned potential PET-OMat"}, "values": {"plasma_frequency_eV": 3.94, "rms_fermi_velocity_1e5_m_per_s": 5.29, "resistivity_times_mean_free_path_1e-16_ohm_m2": 18.8, "lowest_plasma_frequency_eV": 1.61, "highest_plasma_frequency_eV": 4.69, "resistivity_times_mean_free_path_along_best_axis_1e-16_ohm_m2": 13.5, "resistivity_times_mean_free_path_along_worst_axis_1e-16_ohm_m2": 89.6}, "ground_state": {"method": "r²SCAN+rVV10", "program": "dft", "energy_above_hull_meV_per_atom": 40, "magnetic_order": "none"}, "notes_on_the_results": {"notes": ["The plasma frequency is 4.69 eV in the ab plane and 1.61 along c, with a root mean square of 3.94. On their own k-mesh, these sums have 0.53 states per eV and atom at the Fermi level.", "The resistivity times λ is 13.5 × 10⁻¹⁶ Ω m² in the ab plane and 89.6 along c, with a harmonic mean of 18.8."]}, "run_times": {"this_property": ["r²SCAN+rVV10 single point with band energies, 13 runs (15 atoms, 243 k-points): from 24 s (bands at 40 k-points) to 2.5 min (bands at 891 k-points) on 16 vCPUs, summing to 19 min.", "BoltzTraP2, band interpolation and Boltzmann transport, 6 runs (15 atoms): from 4 s (10 bands, 77 irreducible k-points) to 56 s (10 bands, 2,673 irreducible k-points) on 4 vCPUs (Intel Xeon), summing to 89 s.", "Together these used 5.1 vCPU-hours."]}}